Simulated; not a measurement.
{"formula": "Sc5Cu2Ga5", "space_group": "C2/m", "property": "electric field gradients and quadrupole couplings", "method": {"name": "r²SCAN", "program": "dft", "known_error": "In our tests on 74 crystals, 83 quadrupole couplings of various elements lay typically 10% from the measured ones, and within 25% four times in five, though small ones can be far off."}, "notes": ["The gradients are for atoms at rest. Vzz is the tensor's principal value of largest size. A coupling is the size of eQVzz/h, for the isotope's tabulated quadrupole moment Q (Stone, IAEA, INDC(NDS)-0833, 2021). A site's number counts its element's sites in the structure's order."], "structure": {"cell": {"a": 14.48, "b": 4.229, "c": 8.74, "beta": 127.08}, "sites": [["Sc", "2a", 0, 0, 0], ["Sc", "4i", 0.1434, 0, 0.452], ["Sc", "4i", 0.1455, 0, 0.8352], ["Cu", "4i", 0.3396, 0, 0.8356], ["Ga", "2d", 0, 0.5, 0.5], ["Ga", "4i", 0.264, 0, 0.2643], ["Ga", "4i", 0.498, 0, 0.1994]], "relaxed_in": "r²SCAN", "starting_structure": "a calculated one from the Alexandria database"}, "values": {"sites": {"Sc1": {"Vzz_1e21_V_per_m2": 2.99, "asymmetry": 0.06, "isotope": "45Sc", "quadrupole_coupling_size_MHz": 15.9, "highest_NQR_line_MHz": 3.41}, "Sc2": {"Vzz_1e21_V_per_m2": -3.44, "asymmetry": 0.43, "isotope": "45Sc", "quadrupole_coupling_size_MHz": 18.3, "highest_NQR_line_MHz": 3.84}, "Sc3": {"Vzz_1e21_V_per_m2": -3.44, "asymmetry": 0.51, "isotope": "45Sc", "quadrupole_coupling_size_MHz": 18.3, "highest_NQR_line_MHz": 3.82}, "Cu": {"Vzz_1e21_V_per_m2": -1.2, "asymmetry": 0.25, "Vzz_axis": "along b", "isotope": "63Cu", "quadrupole_coupling_size_MHz": 6.38, "highest_NQR_line_MHz": 3.22}, "Ga1": {"Vzz_1e21_V_per_m2": -2.63, "asymmetry": 0.71, "isotope": "69Ga", "quadrupole_coupling_size_MHz": 10.9, "highest_NQR_line_MHz": 5.88}, "Ga2": {"Vzz_1e21_V_per_m2": 6.12, "asymmetry": 0.66, "isotope": "69Ga", "quadrupole_coupling_size_MHz": 25.3, "highest_NQR_line_MHz": 13.6}, "Ga3": {"Vzz_1e21_V_per_m2": -9.37, "asymmetry": 0.05, "isotope": "69Ga", "quadrupole_coupling_size_MHz": 38.7, "highest_NQR_line_MHz": 19.4}}}, "ground_state": {"method": "r²SCAN", "program": "dft", "energy_above_hull_meV_per_atom": 32, "magnetic_order": "none"}, "notes_on_the_results": {"notes": ["By Löwdin's projections, Cu's d orbitals hold 9.67 electrons, and dxy + dx²−y² − (dxz + dyz)/2 − dz² is 0.00, with z along the axis of Vzz. These counts move charge from anions to cations, so they compare only between sites with like neighbours, and to about 0.03 electron. A positive imbalance makes Vzz more positive, but uneven p orbitals, which aren't counted, often outweigh it.", "At Sc1, Sc2, Sc3, Ga1, Ga2 and Ga3, a coarser mesh of k-points may change the gradient by up to a quarter, or by 0.04 × 10²¹ V/m² where it is small."]}, "run_times": {"this_property": ["r²SCAN single point with electric field gradients, 2 runs (12 atoms): 17 s (432 k-points) and 26 s (864 k-points) on 16 vCPUs (AMD EPYC).", "r²SCAN single point (12 atoms, 432 k-points): 25 s on 16 vCPUs (AMD EPYC).", "Together these used 18 vCPU-minutes."]}}